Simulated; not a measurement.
{"formula": "Cu2In2TeS3", "space_group": "C2", "property": "elastic stiffness", "method": {"name": "r²SCAN, from the stresses under strains of about 1% with the atoms relaxed, at 0 K", "program": "dft", "known_error": "In our tests of r²SCAN on semiconductors and insulators without moments, the bulk modulus was typically 6% from the measured one (167 crystals), and the shear modulus 4%, mostly too high (57)."}, "notes": ["The constants are the independent ones, in Voigt's notation, with x along a and y in the plane of a and b.", "The first three moduli are a polycrystal's, as Hill's means of Reuss's and Voigt's bounds, and they give the sound speeds and the Debye temperature. The hydrostatic bulk modulus is a single crystal's, in the limit of zero pressure. The minimum conductivity is Cahill's estimate of what vibrations alone would carry in the same solid fully disordered, at high temperature, and isn't the crystal's.", "An elastically stable crystal can still have unstable vibrations.", "The values leave out spin–orbit coupling.", "The remaining notes are on the crystal's structure and ground state.", "The ground state's two gaps alone don't show whether spin–orbit coupling has inverted the bands.", "r²SCAN puts Cu's and Ag's filled d levels too high, so such a compound's gap is typically 0.6 to 1.1 eV too narrow, and can close."], "structure": {"cell": {"a": 12.778, "b": 5.715, "c": 5.678, "beta": 116.22}, "sites": [["Cu", "4c", 0.1382, 0, 0.415], ["In", "4c", 0.1297, 0.4597, 0.8648], ["Te", "2a", 0, 0.7695, 0], ["S", "2b", 0, 0.1974, 0.5], ["S", "4c", 0.2498, 0.7282, 0.7255]], "relaxed_in": "r²SCAN", "starting_structure": "a calculated one from the Open Quantum Materials Database"}, "values": {"bulk_modulus_GPa": 65.8, "shear_modulus_GPa": 25.5, "young_modulus_GPa": 67.8, "poisson_ratio": 0.33, "elastically_stable": true, "elastic_constants_GPa": {"C11": 99.4, "C12": 55.3, "C13": 41.6, "C22": 87.4, "C23": 55.9, "C33": 99.4, "C44": 35.2, "C55": 23.0, "C66": 35.8, "C15": -9.7, "C25": 0.8, "C35": 11.4, "C46": 0.4}, "density_g_per_cm3": 5.18, "hydrostatic_bulk_modulus_GPa": 65.8, "bulk_modulus_bounds_GPa": [65.8, 65.8], "shear_modulus_bounds_GPa": [23.3, 27.7], "universal_anisotropy_index": 0.93, "bulk_over_shear_modulus": 2.58, "young_moduli_along_x_y_z_GPa": [57.8, 43.5, 56.4], "linear_compressibilities_along_x_y_z_per_TPa": [5.09, 4.85, 5.27], "longitudinal_sound_speed_km_per_s": 4.39, "transverse_sound_speed_km_per_s": 2.22, "mean_sound_speed_km_per_s": 2.49, "debye_temperature_K": 259, "minimum_lattice_thermal_conductivity_W_per_m_K": 0.6}, "ground_state": {"method": "r²SCAN", "program": "dft", "energy_above_hull_meV_per_atom": 29, "magnetic_order": "none"}, "run_times": {"this_property": ["r²SCAN relaxation in a fixed cell for the elastic constants, 8 runs (8 atoms, 12×12×12 k-mesh): from 2.9 min to 6.5 min (both of those: 5 steps) on 16 vCPUs, summing to 40 min."]}}